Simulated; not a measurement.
{"formula": "BaTi5O11", "space_group": "P2_1/c", "property": "relaxed structure and ground state", "method": {"name": "PBEsol", "program": "dft", "in_general": "The crystal is relaxed with density functional theory in a plane-wave PAW code, using PBEsol, a GGA functional, with spin. DFT starts from a learned potential's guess (PET-MAD or PET-OMat) where that lies near the starting structure, and from the starting structure too where the guess goes far. A few collinear magnetic orders are tried wherever a moment survives, and the relaxation keeps the starting symmetry unless such an order lowers it. All this is at 0 K, for perfectly ordered crystals, without zero-point energy, spin–orbit coupling, a Hubbard U or long-range dispersion forces."}, "values": {"volume_Å3_per_atom": 11.69, "density_g_per_cm3": 4.62, "formation_energy_eV_per_atom": -3.168, "band_gap_eV": 2.71, "least_direct_gap_eV": 2.71, "magnetic_order": "none"}, "structure": {"cell": {"a": 7.513, "b": 14.024, "c": 9.895, "beta": 130.3}, "sites": [["Ba", "4e", 0.0354, 0.0825, 0.2352], ["Ti", "4e", 0.0229, 0.6611, 0.656], ["Ti", "4e", 0.2397, 0.1749, 0.6894], ["Ti", "4e", 0.2938, 0.6611, 0.0515], ["Ti", "4e", 0.4752, 0.5088, 0.7303], ["Ti", "4e", 0.4915, 0.1748, 0.0704], ["O", "4e", 0.0178, 0.6027, 0.8394], ["O", "4e", 0.0118, 0.7478, 0.0059], ["O", "4e", 0.2097, 0.5708, 0.6709], ["O", "4e", 0.2349, 0.2401, 0.8709], ["O", "4e", 0.249, 0.0867, 0.0258], ["O", "4e", 0.2637, 0.7416, 0.8741], ["O", "4e", 0.2804, 0.0827, 0.5821], ["O", "4e", 0.2964, 0.5909, 0.2271], ["O", "4e", 0.4813, 0.2415, 0.2429], ["O", "4e", 0.5, 0.0977, 0.9121], ["O", "4e", 0.5081, 0.5753, 0.1072]], "relaxed_in": "PBEsol", "starting_structure": "a measured one from the Crystallography Open Database", "before_relaxation": {"space_group": "P2_1/c", "cell": {"a": 7.52, "b": 14.02, "c": 9.933, "beta": 130.18}, "sites": [["Ba", "4e", 0.0321, 0.0826, 0.2329], ["Ti", "4e", 0.0246, 0.6621, 0.6569], ["Ti", "4e", 0.238, 0.1732, 0.6899], ["Ti", "4e", 0.2952, 0.6615, 0.0509], ["Ti", "4e", 0.4775, 0.5087, 0.7308], ["Ti", "4e", 0.4879, 0.1755, 0.0722], ["O", "4e", 0.008, 0.6048, 0.8369], ["O", "4e", 0.0165, 0.7495, 0.0032], ["O", "4e", 0.2071, 0.5734, 0.6672], ["O", "4e", 0.2311, 0.2406, 0.872], ["O", "4e", 0.2501, 0.0863, 0.0269], ["O", "4e", 0.2636, 0.7419, 0.8723], ["O", "4e", 0.2767, 0.0854, 0.5824], ["O", "4e", 0.2968, 0.5913, 0.2313], ["O", "4e", 0.4791, 0.2406, 0.2462], ["O", "4e", 0.4925, 0.0975, 0.9101], ["O", "4e", 0.4975, 0.5753, 0.1025]]}}, "measured": ["Measured at an unlisted temperature: a = 7.520 Å, b = 14.020 Å, c = 9.933 Å and β = 130.18° (Tillmanns, Acta Crystallographica B 25, 1444, 1969; COD 2107200). The relaxed volume is 0.6% smaller. In the measured cell, the relaxed fractional coordinates put every atom within 0.07 Å of its measured place."], "notes_on_the_results": {"notes": ["Relaxed BaTi₅O₁₁: space group P2_1/c, 68 atoms in the primitive cell, 11.69 Å³ per atom, 4.62 g/cm³", "Neighbours: Ba has 11 O at 2.65 to 3.22 Å [1 more O at 3.34 Å]. Ti1, Ti2, Ti3 and Ti4 have 6 O at 1.79 to 2.22 Å [TiO₆ octahedron, uneven bonds, angles 77 to 103°]. Ti5 has 6 O at 1.88 to 2.00 Å [TiO₆ octahedron, angles 82 to 98°]. O1, O4, O6 and O8 have 3 Ti at 1.88 to 2.09 Å and 1 Ba at 2.75 to 3.03 Å. O2 has 3 Ti (1 at 1.91, 1 at 1.92 and 1 at 2.22 Å, the nearest two 131° apart) and 1 Ba at 3.22 Å. O3 has 2 Ti at 1.82 and 1.89 Å (161° apart) and 2 Ba at 2.80 and 3.16 Å. O5 and O10 have 3 Ti at 1.94 to 2.08 Å and 1 Ba at 3.12 to 3.13 Å. O7 and O11 have 2 Ti at 1.79 to 1.93 Å (103 to 104° apart) and 1 Ba at 2.65 to 2.70 Å. O9 has 3 Ti (1 at 1.93, 1 at 1.95 and 1 at 1.99 Å). The shortest Ti–Ti distance is 2.91 Å and Ba–Ti 3.49 Å.", "Formation energy: −3.168 eV per atom, from bcc Ba (space group Im-3m), ω-Ti (space group P6/mmm; PBEsol puts this form 14 meV per atom lower than hcp Ti) and O₂ molecules.", "Magnetism: no moments survive from a start with parallel spins.", "Band gap (PBEsol): 2.71 eV, direct, at the zone-boundary point k = (0.5, 0, 0). Here k is in the reciprocal axes of the conventional cell."]}, "run_times": {"this_calculation": ["The learned potential PET-MAD, first guess at the structure, which DFT may not use (68 atoms): 26 s on 4 vCPUs (AMD EPYC).", "PBEsol single point, 2 runs (68 atoms): 28 s (12 k-points, spin-polarised) and 37 s (48 k-points) on 16 vCPUs (AMD EPYC).", "PBEsol relaxation (68 atoms, 12 k-points, 8 steps): 32 s on 16 vCPUs (AMD EPYC).", "PBEsol single point with band energies, 2 runs (68 atoms, 12 k-points): 12 s (bands at 5 k-points) and 38 s (bands at 46 k-points) on 16 vCPUs (AMD EPYC).", "Together these used 41 vCPU-minutes."]}}